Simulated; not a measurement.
{"formula": "LuNiSn4", "space_group": "Cmmm", "property": "plasma frequency and Fermi velocity", "method": {"name": "r²SCAN", "program": "The DFT code and BoltzTraP2 26.3.1", "known_error": "In our tests on 28 metals, its plasma frequencies missed the measured ones by 13% in the median and were mostly too high, most of all in the magnets Fe and FeSn, at 1.7 and 2.6 times the measured."}, "notes": ["BoltzTraP2 interpolated the bands from 6948 irreducible k-points. The sums over the Fermi surface are at 300 K, without spin–orbit coupling. The plasma frequency is Drude's, unscreened. All electrons are taken to have one mean free path λ, which isn't calculated. Correlations that make electrons heavier are left out.", "The remaining notes are on the crystal's structure and ground state.", "r²SCAN puts grey tin, the reference for Sn, about 0.1 eV per atom too far below white tin, the metal (against the real difference in Mehl et al., arXiv:2010.07168). So a metal's formation energy can be about 0.1 eV too high for each Sn atom, as our fit to measured intermetallics also finds, with a wide scatter. That changes its energy above the hull only where elemental Sn is a competing phase."], "structure": {"cell": {"a": 4.363, "b": 28.274, "c": 4.398}, "sites": [["Lu", "4i", 0, 0.3073, 0], ["Ni", "4j", 0, 0.0524, 0.5], ["Sn", "2a", 0, 0, 0], ["Sn", "2c", 0.5, 0, 0.5], ["Sn", "4i", 0, 0.1094, 0], ["Sn", "4j", 0, 0.2145, 0.5], ["Sn", "4j", 0, 0.3902, 0.5]], "relaxed_in": "r²SCAN", "starting_structure": "a calculated one from the Materials Project"}, "values": {"plasma_frequency_eV": 4.31, "rms_fermi_velocity_1e5_m_per_s": 6.67, "resistivity_times_mean_free_path_1e-16_ohm_m2": 19.9, "lowest_plasma_frequency_eV": 2.49, "highest_plasma_frequency_eV": 5.25, "resistivity_times_mean_free_path_along_best_axis_1e-16_ohm_m2": 13.5, "resistivity_times_mean_free_path_along_worst_axis_1e-16_ohm_m2": 51.6}, "ground_state": {"method": "r²SCAN", "program": "dft", "energy_above_hull_meV_per_atom": 68, "magnetic_order": "none"}, "notes_on_the_results": {"notes": ["The plasma frequency is 5.25 eV along a, 4.68 along c and 2.49 along b, with a root mean square of 4.31. On their own k-mesh, these sums have 0.36 states per eV and atom at the Fermi level.", "The resistivity times λ is 13.5 × 10⁻¹⁶ Ω m² along a, 17.5 along c and 51.6 along b, with a harmonic mean of 19.9."]}, "run_times": {"this_property": ["r²SCAN single point with band energies, 19 runs (12 atoms, 243 k-points): from 15 s (bands at 85 k-points) to 54 s (bands at 992 k-points) on 16 vCPUs (AMD EPYC), summing to 13 min.", "BoltzTraP2, band interpolation and Boltzmann transport, 5 runs (12 atoms, 6 bands): from 6 s (85 irreducible k-points) to 50 s (2,530 irreducible k-points) on 4 vCPUs (AMD EPYC), summing to 82 s.", "BoltzTraP2, band interpolation and Boltzmann transport (12 atoms, 6 bands, 6,948 irreducible k-points): 2.7 min on 32 vCPUs (AMD EPYC).", "Together these used 4.9 vCPU-hours."]}}